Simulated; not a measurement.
{"formula": "Cd(N2H5)2(SO4)2", "space_group": "P-1", "property": "Seebeck coefficient against doping and temperature", "of": {"carriers": "electrons"}, "method": {"name": "Boltzmann equation at a constant relaxation time, on r²SCAN's bands with spin–orbit coupling and without rVV10", "program": "The DFT code and BoltzTraP2 26.3.1", "known_error": "In our only tests with gaps over 1 eV in r²SCAN, on three oxides and TiCoSb, whose gaps reach 2.2 eV, it fell short of all 14 measured coefficients, typically by a third."}, "notes": ["BoltzTraP2 interpolated the bands from 283 k-points that symmetry leaves distinct, and misses further points near the edges by about 1 meV.", "Each mass is that of one parabolic band with as many electrons and the same conductivity or Seebeck coefficient.", "The values without an axis are for grains of all orientations side by side. In so low a symmetry the axes are the conductivity's principal ones, which are found anew at each doping and temperature.", "While one sign of carrier conducts, the coefficient depends on how the relaxation time changes with energy, and not on its length. The second set of values has scattering in proportion to the density of states, which in doped crystals missed measurements by more, nearly always falling short, and sometimes had the wrong sign.", "The highest power factor is sought among the dopings of 10¹⁷ to 10²¹ per cm³ that give the coefficient the carriers' own sign, and leave the Fermi level within 0.5 eV of the gap.", "Doping only moves the Fermi level in the static crystal's bands, which is crude at 10²¹ per cm³. Phonon drag and polarons are left out, and whether the crystal can be so doped or so heated isn't calculated.", "The remaining notes are on the crystal's structure and ground state.", "The gap in r²SCAN+rVV10 is typically 20 to 30% too narrow, by our tests."], "caution": "The crystal's structure or ground state is in some doubt; see the notes after the results.", "structure": {"cell": {"a": 5.494, "b": 5.816, "c": 7.297, "alpha": 92.7, "beta": 103.32, "gamma": 99.73}, "sites": [["Cd", "1a", 0, 0, 0], ["N", "2i", 0.0792, 0.8178, 0.275], ["N", "2i", 0.2775, 0.6817, 0.2857], ["H", "2i", 0.08, 0.2954, 0.7113], ["H", "2i", 0.1368, 0.9282, 0.3962], ["H", "2i", 0.2332, 0.5628, 0.1694], ["H", "2i", 0.3029, 0.5975, 0.4096], ["H", "2i", 0.4439, 0.7973, 0.286], ["S", "2i", 0.3535, 0.731, 0.7774], ["O", "2i", 0.1523, 0.6935, 0.8852], ["O", "2i", 0.3091, 0.5236, 0.6391], ["O", "2i", 0.3346, 0.944, 0.6754], ["O", "2i", 0.3935, 0.2482, 0.0908]], "relaxed_in": "r²SCAN+rVV10", "starting_structure": "a measured one from the Crystallography Open Database"}, "values": {"net_doping_per_cm3": [1e+18, 1e+19, 1e+20, 1e+21], "seebeck_coefficient_microvolt_per_K": {"300 K": [-476, -281, -110, -26], "600 K": [-565, -368, -181, -51], "900 K": [-617, -420, -227, -73]}, "seebeck_coefficient_with_scattering_by_density_of_states_microvolt_per_K": {"300 K": [-426, -235, -78, -8], "600 K": [-516, -320, -138, -17], "900 K": [-566, -369, -179, -29]}, "seebeck_coefficient_by_axis_microvolt_per_K": {"best conducting": {"300 K": [-475, -280, -110, -27], "600 K": [-564, -367, -180, -55], "900 K": [-617, -420, -228, -82]}, "second": {"300 K": [-474, -279, -108, -24], "600 K": [-562, -365, -178, -44], "900 K": [-612, -414, -222, -60]}, "third": {"300 K": [-480, -285, -115, -27], "600 K": [-572, -375, -188, -53], "900 K": [-627, -429, -236, -75]}}, "conductivity_over_relaxation_time_1e18_per_ohm_m_s": {"300 K": [0.034, 0.34, 3.4, 28], "600 K": [0.033, 0.33, 3.3, 27], "900 K": [0.032, 0.32, 3.1, 26]}, "conductivity_over_relaxation_time_by_axis_1e18_per_ohm_m_s": {"best conducting": {"300 K": [0.046, 0.46, 4.5, 38], "600 K": [0.045, 0.44, 4.4, 37], "900 K": [0.043, 0.43, 4.2, 36]}, "second": {"300 K": [0.039, 0.39, 3.8, 30], "600 K": [0.037, 0.37, 3.6, 28], "900 K": [0.035, 0.35, 3.4, 26]}, "third": {"300 K": [0.018, 0.18, 1.8, 17], "600 K": [0.018, 0.18, 1.8, 17], "900 K": [0.018, 0.18, 1.8, 16]}}, "fermi_level_above_the_conduction_band_bottom_eV": {"300 K": [-0.08, -0.01, 0.08, 0.38], "600 K": [-0.21, -0.09, 0.06, 0.37], "900 K": [-0.37, -0.19, 0.01, 0.36]}, "conductivity_mass_in_electron_masses": {"300 K": [0.82, 0.82, 0.84, 1.0], "600 K": [0.85, 0.85, 0.87, 1.0], "900 K": [0.89, 0.89, 0.9, 1.1]}, "seebeck_mass_in_electron_masses": {"300 K": [0.87, 0.87, 0.87, 0.86], "600 K": [0.87, 0.87, 0.87, 0.85], "900 K": [0.87, 0.87, 0.87, 0.84]}, "highest_power_factor_over_relaxation_time_1e10_W_per_m_K2_s": {"300 K": 4.1, "600 K": 11, "900 K": 19}, "doping_at_that_power_factor_per_cm3": {"300 K": 7e+19, "600 K": 2e+20, "900 K": 3e+20}, "seebeck_coefficient_at_that_power_factor_microvolt_per_K": {"300 K": -137, "600 K": -140, "900 K": -147}, "gap_of_these_bands_eV": 5.19}, "ground_state": {"method": "r²SCAN+rVV10", "program": "dft", "energy_above_hull_meV_per_atom": 98, "magnetic_order": "none"}, "notes_on_the_results": {"notes": ["The bands have a gap of 5.19 eV, against a gap of 5.19 eV without spin–orbit coupling.", "Within 0.3 eV of their bottom, the conduction bands have minima at Γ (one valley).", "The remaining notes are on the crystal's structure and ground state.", "Learned potentials relaxed some other structures of this formula and put them higher, and DFT didn't calculate them, so one may still be lower."]}, "run_times": {"this_property": ["r²SCAN single point (25 atoms, 48 k-points): 13 s on 4 vCPUs (AMD EPYC).", "r²SCAN single point (25 atoms, 196 k-points): 12 s on 16 vCPUs (AMD EPYC).", "r²SCAN single point with band energies, 2 runs (25 atoms, 48 k-points): 7 s (bands at 14 k-points) and 13 s (bands at 185 k-points) on 16 vCPUs (AMD EPYC).", "r²SCAN+SOC single point with band energies, 3 runs (25 atoms, 48 k-points): from 9 s (bands at 20 k-points) to 36 s (bands at 204 k-points) on 16 vCPUs, summing to 81 s.", "BoltzTraP2, band interpolation and Boltzmann transport (25 atoms, 8 bands, 283 irreducible k-points): 8 s on 4 vCPUs (AMD EPYC).", "BoltzTraP2, band interpolation and search for valleys (25 atoms, 8 bands, 283 irreducible k-points): 5 s on 4 vCPUs (AMD EPYC).", "Together these used 32 vCPU-minutes."]}}